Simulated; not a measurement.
{"formula": "Rb3InV2O8", "space_group": "P-3m1", "property": "effective masses", "method": {"name": "r²SCAN without spin–orbit coupling or phonons, as the bare bands' conductivity masses, averaged over each edge's carriers at 300 K", "program": "The DFT code and BoltzTraP2 26.3.1"}, "notes": ["A carrier's mass is the harmonic mean over directions.", "The distance to the next band is the least at one k-point, among the states within 0.1 eV of the edge.", "Values are capped at 50 mₑ. A heavier mass is only rough, and the interpolation's noise can make it far too light.", "The remaining notes are on the crystal's structure and ground state.", "In a chromate or an alkali metal's vanadate, the gap in r²SCAN can be too wide, as four were by 15 to 23% in our tests."], "caution": "Some of these results are doubtful; see the notes after them.", "values": {"electron_mass_mₑ": 6.9, "electron_masses_by_direction_mₑ": {"in the ab plane": 4.8, "along c": "over 50"}, "electron_density_of_states_mass_mₑ": 14, "effective_density_of_conduction_states_at_300_K_per_cm3": 1.3e+21, "conduction_bottom_at": "M", "distance_to_the_next_conduction_band_eV": 0.14, "hole_mass_mₑ": 3.5, "hole_masses_by_direction_mₑ": {"in the ab plane": 3.5, "along c": 3.6}, "hole_density_of_states_mass_mₑ": 14, "effective_density_of_valence_states_at_300_K_per_cm3": 1.3e+21, "valence_top_at": "M", "distance_to_the_next_valence_band_eV": 0.0}, "structure": {"cell": {"a": 5.881, "c": 7.79}, "sites": [["Rb", "1a", 0, 0, 0], ["Rb", "2d", "1/3", "2/3", 0.2986], ["In", "1b", 0, 0, 0.5], ["V", "2d", "1/3", "2/3", 0.7353], ["O", "2d", "1/3", "2/3", 0.9468], ["O", "6i", 0.1725, 0.8275, 0.6622]], "relaxed_in": "r²SCAN", "starting_structure": "a calculated one, made by putting other elements into a structure from the Materials Project or the Crystallography Open Database and relaxing it with the learned potential PET-OMat"}, "ground_state": {"method": "r²SCAN", "program": "dft", "energy_above_hull_meV_per_atom": 0, "magnetic_order": "none"}, "notes_on_the_results": {"notes": ["Electrons, whose edge lies at M: 4.76 mₑ in the ab plane and 80 along c, with a harmonic mean of 6.93. Their density-of-states mass, with all bands and valleys, is 13.8 mₑ. At the edge's own wavevector, the next band lies 0.27 eV higher. Among the states within 0.1 eV of the edge, that vertical distance falls to about 0.14 eV."], "on_the_method": {"known_error": "We have no test on bands as narrow as its electrons' and holes', whose masses depend strongly on the functional, and whose real carriers often hop as small polarons."}}, "run_times": {"this_property": ["r²SCAN single point with band energies, 2 runs (14 atoms, 48 k-points): 5 s (bands at 1 k-point) and 13 s (bands at 38 k-points) on 4 vCPUs (AMD EPYC).", "r²SCAN single point with band energies, 4 runs (14 atoms, 48 k-points): from 10 s (bands at 229 k-points) to 13 s (bands at 256 k-points) on 16 vCPUs (AMD EPYC), summing to 45 s.", "BoltzTraP2, band interpolation and Boltzmann transport (14 atoms, 9 bands, 487 irreducible k-points): 9 s on 4 vCPUs (Intel Xeon).", "Together these used 14 vCPU-minutes."]}}